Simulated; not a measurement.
{"series": "Guests making the same hops into vacancies of amorphous NbN, in which only the guest changes", "guest": "Nb", "host": "amorphous NbN", "what": "One Nb atom on a site of Nb, hopping into a vacancy of that site's element beside it. A real glass needn't diffuse by vacancies, which can close up, above all when it's warm.", "method": "Plane-wave PAW DFT in our DFT code, in neutral cells at the host's own lattice, with a Gaussian smearing of 0.1 eV and no vibrational terms. r²SCAN relaxed the atoms to about 0.025 eV/Å, and ran climbing-image elastic bands to 0.06, at the one k-point (¼, ¼, ¼) and without the program's default test that a top has only one unstable direction. Its energies are single points with a search for lower electronic states, on a shifted 2×2×2 mesh, with a smooth cutoff centred on 510 eV, and are extrapolated to no smearing. PBEsol and RPBE have the same structures, scaled to the host's volume in that functional, with no relaxation or search of their own, so a very low barrier can come out negative. They start from r²SCAN's state, or for a foreign guest from V to Ni afresh, with a moment on it.", "search": "The learned potential PET-MAD-S 1.6 tried 24 random vacancies, each with up to three of its nearest like atoms. 23 stayed open at both ends of a hop with a barrier, and each took its easiest such hop. r²SCAN ran 12 of them for the host's own atom, and these are among those that it confirmed. So they aren't a fair sample of all its sites, and probably favour that atom over a guest. A guest starts from that atom's band. The potential also relaxed three bowed paths for it, and r²SCAN ran the lowest that went another way, if that was about as low. Other neighbours' hops, and the vacancy's way back round the guest, weren't tried.", "definitions": "The substitution energy is that of exchanging a host atom for the guest, with both elements as reservoirs. It and the binding count from any lower state to which the host relaxed once its atom was put back (host_settled_by_eV). A vacancy's formation energy is against its own element too. The binding is positive where the guest makes the vacancy cheaper to form. The barrier is the path's top over its start. The activation over the host's own atom is the guest's barrier, less that atom's on the same hop and less the binding. An element's reference is its crystal, relaxed in each functional: body-centred cubic Nb. A rate is (kT/h) exp(−barrier/kT), with that prefactor assumed, for a guest that is already at the start. It ignores the hop back, and so is no rate of diffusion. Neighbours lie within 0.45 Å of the sum of the two covalent radii. Charges and volumes are Bader's, and are null where the program warned of unstable basins at or beside the guest, and for Be, whose charges proved erratic. Moments are Hirshfeld's, and in a host that is otherwise no magnet a small one on the cell alone may be an artefact. atoms_near lists those within 3.6 Å of the guest, by their x, y and z from it in Å. band is at the one k-point, and gives each image's distance of the guest from its start in Å, and its energy in eV. Of the other bands, an unfinished one was usually stopped as too high, so its top is no saddle, and one to no well ends under 0.05 eV below its top. band's_warnings are the program's own codes. estimated_change_at_a_relaxed_volume_eV comes from the pressures and the bulk modulus, and isn't included in any value.", "lab_check": "This sort of host hasn't been checked. In metallic glasses, changes between guests in the main method's mean activation over the host's own atom missed those in measured activation energies of diffusion by 105% of their size.", "known_errors": "Sites differ, and one guest's barriers in one host scatter by a median 60% of their mean. A missed path leaves a barrier too high. Twice as many bowed paths from another seed moved 48 barriers by a mean of 0.000 eV (0.0% of their mean size). Going from the one k-point to the mesh moved 1309 barriers of voids and vacancies by a mean of 0.05 eV (5% of their mean size), and a 3×3×3 mesh then moved 16 voids' barriers by a mean of 0.02 eV (1% of their mean size). VASP's r²SCAN, on the same structures, differed from 23 barriers by a mean of 0.005 eV (0.5% of their mean size). The test of a top's order left 13 voids' barriers unchanged, 12 of them in metallic glasses. Three more, in trial cells of nitrides, gave no comparison, as the repeat found a lower start. No larger cell was tried.", "the_host": {"cells": "3 periodic cells with no surface, chosen from four or five for a low energy and no strong Bragg peak, though so small a cell can be partly ordered or demixed. Learned potentials quenched them from the melt (NEP89, under 1 GPa, at about 100 K/ps; PET-MAD-S 1.6 at about 200 K/ps), with springs to keep hot anions from pairing. The learned PET-MAD-S 1.6 annealed each briefly and kept whichever of 500 or more local disturbances, swaps of unlike atoms among them, lowered it, and r²SCAN relaxed it to about zero stress. Such a glass can still settle further, and a deposited film can be more porous, less pure or crystalline.", "atoms_in_a_cell": {"N": 56, "Nb": 56}, "in_r²SCAN_without_spin": {"density_g_cm3": 7.47, "one_cell's_rough_bulk_modulus_GPa": 240, "states_at_the_Fermi_level_per_eV_and_atom": 0.36, "mean_Bader_charges_e": {"N": -1.64, "Nb": 1.64}}}, "over_the_hops": {"on_Nb_sites": {"barrier_eV": {"count": 4, "mean": {"r²SCAN": 1.42, "PBEsol": 1.54, "RPBE": 1.44}, "r²SCAN's_range": [0.47, 2.43], "r²SCAN's_standard_error": 0.47, "methods'_agreement_beyond_0.05_eV": {"on_each_member's_sign": {"agree": 4, "disagree": 0}, "on_each_pair's_order": {"agree": 6, "disagree": 0}}}}}, "hops": [{"hop": 1, "cell": 1, "between_sites_of": "Nb", "barrier_eV": {"r²SCAN": 2.01, "PBEsol": 2.09, "RPBE": 2.08}, "end_over_start_eV": {"r²SCAN": 0.47, "PBEsol": 0.4, "RPBE": 0.42}, "vacancy's_formation_energy_with_no_guest_eV": {"r²SCAN": 2.14, "PBEsol": 2.45, "RPBE": 1.7}, "log10_of_the_hop's_rate_per_s": {"100 °C": {"r²SCAN": -14.2, "PBEsol": -15.4, "RPBE": -15.2, "spread": 1.2}, "400 °C": {"r²SCAN": -1.9, "PBEsol": -2.5, "RPBE": -2.4, "spread": 0.6}}, "in_r²SCAN": {"at_the_start": {"neighbours": {"N": {"count": 5, "shortest_Å": 2.05, "mean_Å": 2.18}, "Nb": {"count": 10, "shortest_Å": 2.91, "mean_Å": 3.15}}, "charge_e": 1.67, "volume_Å³": 12.8, "moment_μB": 0.0, "atoms_near": "N 1.22 0.87 1.40; N -0.71 -1.04 1.74; N -0.39 1.98 -0.77; N 0.85 -1.91 -0.74; N -0.83 -0.27 -2.13; Nb -2.16 1.89 0.50; Nb -2.63 -0.99 0.77; Nb -0.48 0.91 2.78; Nb 1.32 -0.96 -2.54; Nb -0.12 -2.92 0.90; Nb -1.32 -2.25 -1.71; Nb 1.06 2.91 0.60; Nb 1.07 1.92 -2.41; N -3.21 0.48 -0.85; Nb -1.93 1.71 -2.31"}, "at_the_top": {"neighbours": {"N": {"count": 5, "shortest_Å": 2.04, "mean_Å": 2.21}, "Nb": {"count": 7, "shortest_Å": 2.64, "mean_Å": 3.24}}, "charge_e": 1.94, "volume_Å³": 12.6, "moment_μB": 0.0, "atoms_near": "N 0.04 0.64 1.94; N -0.24 -2.11 -0.31; N 1.43 0.04 -1.63; N -1.51 1.54 -0.28; N 1.31 2.15 -0.25; Nb -0.16 1.69 -2.03; N -1.95 -0.59 -2.00; Nb -0.19 2.67 1.12; Nb 0.04 -1.23 -2.65; N 2.90 -1.34 0.36; Nb 1.49 -2.82 0.54; N -1.96 -1.32 2.29"}, "moving_most_across_the_top": "the guest", "at_the_end": {"neighbours": {"N": {"count": 5, "shortest_Å": 2.03, "mean_Å": 2.11}, "Nb": {"count": 10, "shortest_Å": 3.02, "mean_Å": 3.17}}, "charge_e": 1.83, "volume_Å³": 12.4, "moment_μB": 0.0}, "jump_Å": 2.87, "neighbours_left_behind": 10, "other_atoms_that_moved_over_1_Å": [], "band": [[0.0, 0.0], [0.1, 0.04], [0.2, 0.47], [0.8, 1.65], [1.4, 2.09], [1.9, 1.49], [2.3, 0.89], [2.7, 0.61], [2.8, 0.5], [2.9, 0.53]], "band's_warnings": ["neb_end_point"], "moved_with_spin": false, "rise_in_the_cell's_pressure_from_start_to_top_GPa": -0.47, "estimated_change_at_a_relaxed_volume_eV": {"barrier": -0.01}}}, {"hop": 2, "cell": 1, "between_sites_of": "Nb", "barrier_eV": {"r²SCAN": 0.76, "PBEsol": 0.9, "RPBE": 0.91}, "end_over_start_eV": {"r²SCAN": -0.65, "PBEsol": -0.66, "RPBE": -0.57}, "vacancy's_formation_energy_with_no_guest_eV": {"r²SCAN": 1.62, "PBEsol": 2.1, "RPBE": 1.29}, "log10_of_the_hop's_rate_per_s": {"100 °C": {"r²SCAN": 2.6, "PBEsol": 0.7, "RPBE": 0.7, "spread": 1.9}, "400 °C": {"r²SCAN": 7.5, "PBEsol": 6.4, "RPBE": 6.4, "spread": 1.1}}, "in_r²SCAN": {"at_the_start": {"neighbours": {"N": {"count": 5, "shortest_Å": 2.07, "mean_Å": 2.19}, "Nb": {"count": 9, "shortest_Å": 2.83, "mean_Å": 3.07}}, "charge_e": 1.6, "volume_Å³": 12.8, "moment_μB": 0.0, "atoms_near": "N -1.21 -0.08 -1.68; N -1.79 -0.23 1.08; N 0.64 1.97 -0.40; N 2.11 0.18 0.90; N 1.58 -0.33 -1.76; Nb 2.23 -1.74 -0.08; N 0.57 -2.38 1.52; Nb 0.36 1.64 -2.43; Nb 0.01 -1.87 -2.33; Nb 1.29 -0.73 2.64; Nb -1.21 1.22 2.52; Nb -2.66 -1.42 -0.58; Nb 1.49 2.15 1.63; Nb 2.81 1.30 -0.82; N -1.52 2.73 0.99; Nb -1.38 -1.75 2.58"}, "at_the_top": {"neighbours": {"N": {"count": 5, "shortest_Å": 2.02, "mean_Å": 2.2}, "Nb": {"count": 11, "shortest_Å": 2.8, "mean_Å": 3.33}}, "charge_e": 1.84, "volume_Å³": 12.6, "moment_μB": 0.0, "atoms_near": "N -1.29 -1.09 1.11; N -0.63 -0.76 -1.78; N -0.94 1.72 0.72; N 1.45 1.42 -0.60; N 2.60 -0.59 0.70; Nb -0.70 0.66 2.62; Nb 0.98 0.88 -2.60; Nb 2.15 1.38 1.55; Nb -2.07 -2.17 -0.64; N 2.20 -1.10 -2.00; Nb 0.05 3.18 -0.74; Nb 1.77 -1.46 2.40; N -0.56 2.35 -2.54; N -3.42 -0.57 -0.55; Nb 3.40 0.43 -0.95"}, "moving_most_across_the_top": "the guest", "at_the_end": {"neighbours": {"N": {"count": 7, "shortest_Å": 2.08, "mean_Å": 2.25}, "Nb": {"count": 9, "shortest_Å": 2.88, "mean_Å": 3.11}}, "charge_e": 2.1, "volume_Å³": 10.6, "moment_μB": 0.0}, "jump_Å": 2.8, "neighbours_left_behind": 9, "other_atoms_that_moved_over_1_Å": [], "band": [[0.0, 0.0], [0.2, 0.2], [1.0], [1.4, 0.54], [1.7, 0.28], [2.0, 0.12], [2.5, -0.22], [2.6, -0.29], [2.8, -0.52]], "moved_with_spin": false, "rise_in_the_cell's_pressure_from_start_to_top_GPa": -0.23, "estimated_change_at_a_relaxed_volume_eV": {"barrier": -0.01}}}, {"hop": 3, "cell": 2, "between_sites_of": "Nb", "barrier_eV": {"r²SCAN": 2.43, "PBEsol": 2.58, "RPBE": 2.27}, "end_over_start_eV": {"r²SCAN": 1.44, "PBEsol": 1.64, "RPBE": 1.44}, "vacancy's_formation_energy_with_no_guest_eV": {"r²SCAN": 0.37, "PBEsol": 0.47, "RPBE": -0.12}, "log10_of_the_hop's_rate_per_s": {"100 °C": {"r²SCAN": -19.9, "PBEsol": -21.9, "RPBE": -17.8, "spread": 4.1}, "400 °C": {"r²SCAN": -5.0, "PBEsol": -6.2, "RPBE": -3.9, "spread": 2.3}}, "in_r²SCAN": {"at_the_start": {"neighbours": {"N": {"count": 5, "shortest_Å": 2.06, "mean_Å": 2.18}, "Nb": {"count": 11, "shortest_Å": 3.0, "mean_Å": 3.33}}, "charge_e": 1.89, "volume_Å³": 13.1, "moment_μB": 0.0, "atoms_near": "N 1.38 1.28 -0.85; N 0.71 -1.98 -0.14; N -1.81 -0.88 -0.79; N -1.47 1.11 1.26; N 1.36 0.20 1.90; N -1.11 -1.77 2.01; Nb -0.71 -2.46 -1.55; Nb 2.42 -1.56 1.25; Nb 0.69 1.10 -2.87; Nb 2.47 1.84 1.00; Nb -3.17 0.73 -0.07; Nb 0.04 1.67 2.80; Nb -2.01 0.25 -2.64; Nb 3.22 0.05 -1.21; Nb 0.44 -1.18 3.32"}, "at_the_top": {"neighbours": {"N": {"count": 4, "shortest_Å": 2.0, "mean_Å": 2.21}, "Nb": {"count": 9, "shortest_Å": 2.97, "mean_Å": 3.3}}, "charge_e": 1.81, "volume_Å³": 14.5, "moment_μB": 0.0, "atoms_near": "N 1.88 -0.27 -0.61; N -1.57 0.60 -1.11; N -1.15 -0.34 1.65; N -1.48 -2.32 -0.47; Nb 1.15 -0.30 -2.72; Nb -2.90 -0.74 0.23; Nb -1.56 -1.14 -2.31; N 0.92 1.88 -2.21; N -1.24 2.63 1.02; Nb 2.86 0.38 1.26; Nb 0.49 0.24 3.16; N 1.90 -1.24 2.32; N 1.60 1.87 2.18; Nb -2.68 2.12 -0.42; Nb 2.89 1.48 -1.50"}, "moving_most_across_the_top": "the guest", "at_the_end": {"neighbours": {"N": {"count": 6, "shortest_Å": 2.11, "mean_Å": 2.21}, "Nb": {"count": 10, "shortest_Å": 2.98, "mean_Å": 3.28}}, "charge_e": 2.09, "volume_Å³": 11.7, "moment_μB": 0.0}, "jump_Å": 2.27, "neighbours_left_behind": 9, "other_atoms_that_moved_over_1_Å": [], "band": [[0.0, 0.0], [0.0, 0.34], [0.3, 0.78], [0.7, 1.17], [1.1, 1.61], [1.5, 2.31], [2.0, 1.71], [2.2, 1.29], [2.3, 1.28]], "moved_with_spin": false, "rise_in_the_cell's_pressure_from_start_to_top_GPa": 0.68, "estimated_change_at_a_relaxed_volume_eV": {"barrier": 0.0}}}, {"hop": 4, "cell": 3, "between_sites_of": "Nb", "barrier_eV": {"r²SCAN": 0.47, "PBEsol": 0.57, "RPBE": 0.51}, "end_over_start_eV": {"r²SCAN": -0.17, "PBEsol": 0.01, "RPBE": -0.08}, "vacancy's_formation_energy_with_no_guest_eV": {"r²SCAN": 1.53, "PBEsol": 1.88, "RPBE": 1.11}, "log10_of_the_hop's_rate_per_s": {"100 °C": {"r²SCAN": 6.5, "PBEsol": 5.2, "RPBE": 6.0, "spread": 1.3}, "400 °C": {"r²SCAN": 9.6, "PBEsol": 8.9, "RPBE": 9.3, "spread": 0.7}}, "in_r²SCAN": {"at_the_start": {"neighbours": {"N": {"count": 5, "shortest_Å": 2.04, "mean_Å": 2.18}, "Nb": {"count": 8, "shortest_Å": 2.81, "mean_Å": 3.13}}, "charge_e": 1.76, "volume_Å³": 12.6, "moment_μB": 0.0, "atoms_near": "N 0.90 0.04 -1.83; N -0.09 1.42 1.67; N -1.88 1.02 -0.50; N 1.58 -1.22 0.94; N -1.12 -1.54 1.19; Nb 1.34 0.08 2.47; Nb -0.94 1.32 -2.34; Nb -2.76 -0.33 0.85; N 2.21 2.06 0.38; Nb 0.02 -1.54 -2.67; Nb -1.55 2.73 0.69; Nb -1.92 -2.52 -0.69; Nb 0.50 -2.91 1.39"}, "at_the_top": {"neighbours": {"N": {"count": 5, "shortest_Å": 2.02, "mean_Å": 2.22}, "Nb": {"count": 8, "shortest_Å": 2.8, "mean_Å": 3.2}}, "charge_e": 1.76, "volume_Å³": 13.0, "moment_μB": 0.0, "atoms_near": "N 0.12 -0.78 -1.86; N 1.37 1.42 0.48; N -1.06 0.54 1.72; N 0.61 -1.89 1.02; N -2.67 0.27 -0.44; Nb 0.36 -0.76 2.67; Nb 0.27 2.74 -0.77; Nb -1.70 0.61 -2.28; Nb -2.35 2.02 0.74; Nb 0.29 2.21 2.37; Nb 1.30 1.08 -2.95; N -2.15 -2.45 1.29; Nb -0.93 -2.28 -2.59; Nb 3.35 1.28 0.27"}, "moving_most_across_the_top": "the guest", "at_the_end": {"neighbours": {"N": {"count": 4, "shortest_Å": 2.01, "mean_Å": 2.11}, "Nb": {"count": 9, "shortest_Å": 2.82, "mean_Å": 3.26}}, "charge_e": 1.7, "volume_Å³": 13.7, "moment_μB": 0.0}, "jump_Å": 2.43, "neighbours_left_behind": 8, "other_atoms_that_moved_over_1_Å": [], "band": [[0.0, 0.0], [0.3, 0.16], [0.7, 0.4], [0.9, 0.36], [1.2, 0.46], [1.4, 0.31], [1.5, 0.22], [1.9, 0.31], [2.2, 0.0], [2.4, -0.21]], "moved_with_spin": false, "rise_in_the_cell's_pressure_from_start_to_top_GPa": 0.2, "estimated_change_at_a_relaxed_volume_eV": {"barrier": 0.0}}}], "run_times": ["r²SCAN relaxations and elastic bands in our DFT code, for a hop into a vacancy, 3 runs (111 atoms): 34 to 56 s each on one H200.", "searches for lower electronic states, and single points in r²SCAN, PBEsol and RPBE, in our DFT code, 7 runs (111 to 112 atoms): 28 to 86 s each on one H200.", "r²SCAN relaxations and elastic bands in our DFT code, for a hop into a vacancy (111 atoms): 35 s on one H100.", "r²SCAN relaxation of an element's crystal in our DFT code (1 atoms): 9 s on 8 vCPUs (AMD EPYC).", "PBEsol relaxation of an element's crystal in our DFT code (1 atoms): 7 s on 8 vCPUs (AMD EPYC).", "RPBE relaxation of an element's crystal in our DFT code (1 atoms): 6 s on 8 vCPUs (AMD EPYC)."]}